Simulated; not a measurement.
{"formula": "RhCu8Zn6", "space_group": "R-3", "property": "Bader charges", "method": {"name": "r²SCAN, with Bader's analysis of the density", "program": "our DFT code", "known_error": "In our tests on over 100 crystals, our DFT code's and VASP's mean charges of an element differed by 0.01 e in the median, and by about 0.3 e at most, in perchlorates, where our DFT code's match a calculation with all the electrons."}, "notes": ["Sites are numbered by element in the order of the structure's list, and are given only where an element's atoms differ by 0.05 e or more.", "A Bader charge is not an oxidation state: in a salt it's usually smaller, and in an alloy it also counts how the atoms share the space.", "Our own script averages the atoms' charges, and gives any maximum of the density on a bond between two like atoms of a non-metal or metalloid to those atoms.", "Electrons between the atoms, as in an electride, count as an atom's unless the density has a maximum there."], "structure": {"cell": {"a": 6.45, "c": 16.117}, "sites": [["Rh", "3a", 0, 0, 0], ["Cu", "6c", 0, 0, 0.1591], ["Cu", "18f", 0.0422, 0.2543, 0.5599], ["Zn", "18f", 0.0423, 0.2591, 0.721]], "relaxed_in": "r²SCAN", "starting_structure": "a calculated one from the Alexandria database"}, "values": {"mean_charges_e": {"Rh": -0.69, "Cu": -0.08, "Zn": 0.22}, "charges_of_unlike_sites_e": {"Cu1": -0.04, "Cu2": -0.1}, "mean_basin_volumes_Å3": {"Rh": 16.4, "Cu": 12.7, "Zn": 12.6}}, "ground_state": {"method": "r²SCAN", "program": "our DFT code", "energy_above_hull_meV_per_atom": 106, "magnetic_order": "none"}, "run_times": {"this_property": ["Our DFT code, r²SCAN single point with Bader charges (15 atoms, 8×8×8 k-mesh): 39 s on 16 vCPUs (Intel Xeon)."]}}